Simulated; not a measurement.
{"material": "amorphous SiO₂/largely crystalline HfO₂ with an oxide layer of 50% Bi and 50% La", "family": "dipole layers between amorphous silica and largely crystalline hafnia", "design": {"dopant": "La", "codopant": "Bi", "share": 50}, "added_cations_1e14_per_cm2": {"Bi": 3.63, "La": 3.63}, "method": "Learned potentials made this structure. NEP89 quenched the two films, and PET-MAD relaxed them, and then, with every mass set to 25 u, melted the middle of the stack at 5000 K, held it at 3200 K for 4.5 ps, cooled it to 1400 K in 9 ps and then to 100 K, and relaxed it. r²SCAN at 500 eV (PAW, Γ point, dipole correction) then relaxed it for up to 12 steps, towards 0.12 eV/Å. Atoms tagged 0 stayed where the potentials put them, and those tagged 2 moved as one body. The undoped stacks' and crystalline oxides' values were calculated beforehand in the DFT code, with the same PAW files. A threshold shift is the vacuum step of a blank, which is the same stack with a layer of HfO₂, less this stack's.", "check_against_measurements": "This method missed its check: for six elements, differences between mean shifts were 0.32 V off, where 0.25 was allowed and predicting no change gives 0.44. That supports a large change's direction, and not its size. The other quantities are unchecked. No measured shift was compared for Bi.", "limits": "There is no silicon channel, gate metal or fixed charge, and the layer was put at the interface by hand. The potentials have no explicit long-range electrostatics. PET-MAD's energies favour large dipoles more than r²SCAN's do, so it probably exaggerates differences between layers. The slab's free faces can set its gap. The melt's height is fixed by an assumed volume for each oxide, which the added thickness mostly repeats.", "note": "This is one small glass. Its step scatters from glass to glass by 0.6 to 1.2 V, depending on the layer, so only the mean of many is a prediction. A state's shares are as the DFT code divides it among the atoms, and another division would give other shares.", "zero_of_the_shifts": "The blank only adds HfO₂ to HfO₂, which should shift nothing, yet its vacuum step lies 0.26 ± 0.05 V from that of the stack with no layer, for an unknown cause. So the zero of these shifts is unsure by about that much, and those from the blank were mostly more negative than the measured ones.", "threshold_shift_of_all_cells_V": {"mean": -0.727, "standard_error": 0.077, "cells": 128, "mean_from_the_stack_with_no_layer": -0.463}, "r2SCAN": {"vacuum_step_hafnia_less_silica_eV": -1.417, "slab_gap_eV": 3.209, "highest_filled_state_shares": {"Si": 0.0, "O": 0.77, "Hf": 0.05, "La": 0.01, "Bi": 0.18}, "lowest_empty_state_shares": {"Si": 0.02, "O": 0.44, "Hf": 0.02, "La": 0.04, "Bi": 0.48}, "threshold_shift_V": -0.558, "largest_force_left_eV_per_angstrom": 0.108, "dopants": {"Bi": {"effective_coordination_number": 4.42, "oxygen_bond_angstrom": 2.248, "share_of_its_oxygens_on_Si": 0.18, "share_of_its_oxygens_on_Hf": 0.76}, "La": {"effective_coordination_number": 5.19, "oxygen_bond_angstrom": 2.419, "share_of_its_oxygens_on_Si": 0.35, "share_of_its_oxygens_on_Hf": 0.6}}, "Si_O_Si_bridges": 44, "oxygens_on_one_Si": 8, "O_O_bonds": 0}, "structure_from_the_learned_potentials": {"cell_angstrom": [10.5, 10.5, 30.0], "elements": "Si Si O O O Si O Si Si O O Si O O Si O O O O O O Si O O Si Si Si Si O O O Si O O O O Si O Si O O O O O Si O O O Si O O Si O Si O O Si O O O Si O Si O O O O O Si O Si O O O O Hf O Hf O Hf O O Hf O Hf Hf O O Hf O O O Hf O Hf O Hf O O O Hf O Hf O Hf Hf O Hf O O O O O O O O O O O O Hf O O O O Hf Hf O O Hf O O O Hf Hf Hf O Hf O O Hf O O O La La O O Bi O Bi O La La O O Bi O O O Bi O O O", "tags": "01101100010001111011011010111101100111011111110010010011101000001100010021211111222212222112121221111122111221211121212122121212122221222111221111111111111111111111", "positions_angstrom": [[5.265, 9.789, 6.454], [7.54, 5.75, 9.504], [2.106, 8.418, 11.296], [4.364, 3.748, 6.859], [0.757, 6.31, 10.582], [1.764, 6.879, 11.713], [2.082, 4.79, 7.509], [4.171, 7.804, 8.467], [0.012, 1.104, 7.181], [3.912, 9.999, 12.337], [4.382, 6.175, 8.187], [0.307, 8.926, 6.189], [2.952, 1.602, 7.664], [0.081, 9.373, 14.122], [8.346, 8.951, 11.416], [7.881, 0.255, 15.065], [4.966, 4.046, 12.93], [5.263, 8.869, 7.831], [8.68, 5.48, 10.607], [8.265, 10.367, 12.297], [6.665, 4.502, 8.98], [2.534, 9.987, 11.458], [1.797, 2.92, 9.401], [0.81, 10.486, 6.292], [7.257, 0.285, 13.551], [8.231, 9.89, 6.426], [10.164, 7.845, 13.689], [5.646, 7.755, 10.957], [0.938, 6.99, 13.129], [6.42, 1.652, 13.278], [0.596, 0.721, 8.679], [6.39, 3.21, 12.741], [9.361, 9.047, 17.061], [3.448, 6.298, 5.818], [4.139, 8.991, 5.528], [6.781, 8.895, 10.974], [4.693, 8.951, 13.312], [6.614, 3.086, 11.137], [2.056, 1.378, 8.997], [3.005, 5.842, 11.918], [9.167, 8.517, 10.05], [9.662, 6.989, 14.97], [6.381, 6.48, 10.369], [2.518, 3.364, 12.763], [10.242, 5.03, 10.488], [1.649, 0.833, 14.913], [1.498, 8.148, 5.398], [10.365, 4.466, 8.986], [0.616, 0.385, 13.688], [6.758, 9.815, 5.768], [2.825, 8.132, 7.609], [5.683, 3.53, 9.872], [8.307, 6.558, 8.279], [2.994, 7.885, 6.001], [4.346, 8.068, 10.035], [2.74, 0.368, 10.093], [3.569, 4.281, 11.999], [8.932, 0.849, 6.818], [8.945, 7.942, 12.581], [9.318, 9.075, 5.5], [3.603, 5.219, 7.079], [0.397, 2.699, 7.07], [4.455, 2.186, 7.465], [5.073, 0.924, 6.628], [4.261, 4.048, 10.506], [10.496, 3.995, 11.646], [5.297, 2.321, 8.864], [10.45, 8.149, 7.608], [1.056, 3.74, 8.179], [5.098, 7.609, 12.465], [9.045, 8.014, 8.437], [8.076, 9.159, 7.859], [2.122, 5.692, 24.542], [1.353, 0.238, 12.264], [9.117, 5.692, 24.539], [9.22, 8.575, 19.052], [7.573, 7.417, 18.691], [3.862, 5.961, 20.41], [5.658, 6.992, 20.602], [7.529, 0.64, 20.518], [9.11, 2.883, 24.598], [2.116, 0.442, 24.548], [0.368, 1.734, 24.176], [0.372, 0.48, 22.592], [9.092, 3.269, 19.198], [9.124, 9.571, 23.079], [9.122, 0.443, 24.55], [0.367, 3.206, 22.79], [3.869, 6.982, 24.174], [8.801, 2.271, 17.262], [5.576, 4.5, 20.882], [5.619, 8.132, 24.601], [7.469, 6.03, 20.4], [5.615, 0.442, 24.535], [2.134, 8.515, 19.048], [7.377, 0.475, 22.592], [2.12, 4.32, 23.071], [9.177, 4.564, 20.885], [2.057, 1.849, 20.663], [3.576, 9.952, 18.896], [5.566, 3.629, 19.017], [6.988, 2.155, 19.294], [9.114, 4.317, 23.072], [7.355, 5.728, 22.592], [0.397, 5.905, 20.41], [3.699, 0.605, 20.493], [0.369, 4.565, 18.792], [5.612, 4.322, 23.075], [2.122, 2.884, 24.599], [9.194, 7.098, 20.63], [2.119, 8.134, 24.6], [9.152, 9.803, 20.883], [2.055, 9.793, 20.954], [2.127, 8.199, 16.966], [7.374, 8.452, 22.789], [7.474, 4.652, 18.921], [5.614, 5.69, 24.553], [2.156, 7.099, 20.542], [3.857, 0.473, 22.587], [2.173, 2.436, 17.252], [5.62, 9.564, 23.071], [5.612, 2.882, 24.599], [5.627, 10.326, 20.917], [3.87, 8.449, 22.782], [7.722, 10.171, 18.769], [3.864, 1.733, 24.168], [2.167, 3.193, 19.103], [3.866, 3.196, 22.774], [5.915, 6.613, 16.019], [7.368, 6.982, 24.176], [0.372, 8.452, 22.779], [0.374, 5.73, 22.587], [7.362, 3.202, 22.78], [0.378, 0.699, 20.51], [0.372, 6.986, 24.17], [2.121, 9.57, 23.073], [3.873, 5.726, 22.59], [4.024, 7.702, 16.388], [5.775, 3.329, 16.984], [5.56, 9.012, 16.83], [7.365, 1.736, 24.17], [9.124, 8.132, 24.602], [2.101, 4.574, 20.882], [4.188, 2.204, 19.396], [7.606, 8.301, 15.869], [9.746, 3.764, 13.652], [3.746, 4.662, 18.837], [9.124, 1.891, 20.719], [2.548, 2.842, 15.12], [0.864, 4.073, 15.339], [6.968, 1.324, 17.002], [3.306, 5.792, 15.983], [0.14, 0.678, 16.895], [0.936, 6.145, 16.561], [0.499, 9.905, 18.918], [9.995, 1.514, 13.783], [5.234, 4.782, 15.414], [7.409, 4.013, 13.674], [3.844, 8.493, 14.571], [0.366, 7.242, 18.734], [5.677, 8.681, 19.035], [6.142, 9.576, 13.748], [0.289, 2.03, 18.922], [3.913, 7.322, 18.632]]}, "structure_after_r2SCAN": {"cell_angstrom": [10.5, 10.5, 30.0], "elements": "Si Si O O O Si O Si Si O O Si O O Si O O O O O O Si O O Si Si Si Si O O O Si O O O O Si O Si O O O O O Si O O O Si O O Si O Si O O Si O O O Si O Si O O O O O Si O Si O O O O Hf O Hf O Hf O O Hf O Hf Hf O O Hf O O O Hf O Hf O Hf O O O Hf O Hf O Hf Hf O Hf O O O O O O O O O O O O Hf O O O O Hf Hf O O Hf O O O Hf Hf Hf O Hf O O Hf O O O La La O O Bi O Bi O La La O O Bi O O O Bi O O O", "tags": "01101100010001111011011010111101100111011111110010010011101000001100010021211111222212222112121221111122111221211121212122121212122221222111221111111111111111111111", "positions_angstrom": [[5.265, 9.789, 6.454], [7.547, 5.747, 9.503], [2.146, 8.463, 11.233], [4.364, 3.748, 6.859], [0.769, 6.376, 10.508], [1.792, 6.927, 11.634], [2.082, 4.79, 7.509], [4.171, 7.804, 8.467], [0.012, 1.104, 7.181], [4.006, 10.037, 12.236], [4.382, 6.175, 8.187], [0.307, 8.926, 6.189], [2.952, 1.602, 7.664], [0.206, 9.466, 14.046], [8.369, 9.022, 11.383], [7.972, 0.372, 14.977], [4.986, 4.106, 12.854], [5.263, 8.869, 7.831], [8.697, 5.496, 10.601], [8.292, 10.471, 12.207], [6.665, 4.502, 8.98], [2.607, 10.016, 11.402], [1.794, 2.919, 9.402], [0.81, 10.486, 6.292], [7.307, 0.374, 13.486], [8.231, 9.89, 6.426], [10.249, 7.95, 13.628], [5.681, 7.769, 10.947], [0.983, 7.06, 13.054], [6.426, 1.724, 13.262], [0.596, 0.721, 8.679], [6.406, 3.269, 12.701], [9.602, 9.253, 16.955], [3.448, 6.298, 5.818], [4.139, 8.991, 5.528], [6.808, 8.916, 10.946], [4.777, 9.025, 13.251], [6.629, 3.092, 11.107], [2.056, 1.378, 8.997], [3.019, 5.879, 11.85], [9.188, 8.543, 10.036], [9.776, 7.107, 14.931], [6.402, 6.479, 10.378], [2.556, 3.376, 12.674], [10.266, 5.083, 10.468], [1.814, 0.953, 14.812], [1.498, 8.148, 5.398], [10.365, 4.466, 8.986], [0.746, 0.481, 13.626], [6.758, 9.815, 5.768], [2.825, 8.132, 7.609], [5.69, 3.532, 9.853], [8.307, 6.558, 8.279], [2.994, 7.885, 6.001], [4.376, 8.065, 10.03], [2.802, 0.364, 10.027], [3.59, 4.323, 11.926], [8.932, 0.849, 6.818], [8.982, 8.056, 12.584], [9.318, 9.075, 5.5], [3.603, 5.219, 7.079], [0.397, 2.699, 7.07], [4.455, 2.186, 7.465], [5.073, 0.924, 6.628], [4.27, 4.082, 10.442], [10.568, 4.117, 11.67], [5.297, 2.321, 8.864], [10.45, 8.149, 7.608], [1.056, 3.74, 8.179], [5.15, 7.637, 12.464], [9.045, 8.014, 8.437], [8.076, 9.159, 7.859], [2.357, 5.966, 24.413], [1.446, 0.313, 12.191], [9.352, 5.966, 24.409], [9.451, 8.818, 18.943], [7.795, 7.673, 18.554], [4.094, 6.218, 20.292], [5.89, 7.26, 20.498], [7.76, 0.901, 20.392], [9.346, 3.156, 24.469], [2.351, 0.715, 24.419], [0.604, 2.007, 24.047], [0.608, 0.754, 22.463], [9.322, 3.519, 19.068], [9.359, 9.845, 22.949], [9.357, 0.717, 24.42], [0.603, 3.48, 22.66], [4.105, 7.256, 24.045], [8.986, 2.501, 17.113], [5.822, 4.764, 20.751], [5.854, 8.406, 24.472], [7.688, 6.289, 20.274], [5.85, 0.715, 24.405], [2.344, 8.756, 18.947], [7.612, 0.748, 22.463], [2.355, 4.593, 22.942], [9.417, 4.816, 20.748], [2.29, 2.098, 20.509], [3.8, 10.196, 18.778], [5.795, 3.894, 18.886], [7.201, 2.408, 19.172], [9.35, 4.591, 22.943], [7.59, 6.002, 22.463], [0.624, 6.146, 20.29], [3.936, 0.859, 20.361], [0.603, 4.811, 18.643], [5.848, 4.596, 22.946], [2.357, 3.158, 24.47], [9.41, 7.354, 20.526], [2.355, 8.408, 24.471], [9.375, 10.064, 20.76], [2.284, 10.057, 20.833], [2.321, 8.412, 16.898], [7.609, 8.726, 22.66], [7.71, 4.909, 18.785], [5.85, 5.964, 24.424], [2.381, 7.35, 20.444], [4.093, 0.746, 22.458], [2.423, 2.61, 17.145], [5.855, 9.837, 22.942], [5.847, 3.156, 24.47], [5.863, 10.587, 20.788], [4.106, 8.722, 22.652], [7.97, 10.448, 18.629], [4.1, 2.006, 24.039], [2.41, 3.43, 18.955], [4.102, 3.47, 22.644], [6.07, 6.785, 15.959], [7.604, 7.255, 24.047], [0.608, 8.726, 22.65], [0.609, 6.003, 22.458], [7.597, 3.476, 22.65], [0.606, 0.962, 20.383], [0.607, 7.26, 24.041], [2.356, 9.844, 22.944], [4.109, 5.999, 22.461], [4.206, 7.889, 16.324], [6.009, 3.584, 16.86], [5.73, 9.223, 16.73], [7.6, 2.009, 24.041], [9.36, 8.406, 24.472], [2.326, 4.826, 20.753], [4.441, 2.453, 19.273], [7.794, 8.46, 15.824], [9.799, 3.849, 13.665], [3.983, 4.913, 18.716], [9.347, 2.154, 20.593], [2.698, 2.981, 14.974], [1.01, 4.204, 15.248], [7.149, 1.536, 16.905], [3.445, 5.993, 15.919], [0.324, 0.89, 16.787], [1.113, 6.335, 16.457], [0.72, 10.146, 18.814], [10.122, 1.603, 13.756], [5.373, 4.975, 15.302], [7.427, 4.088, 13.624], [3.906, 8.662, 14.522], [0.581, 7.48, 18.646], [5.889, 8.944, 18.912], [6.229, 9.641, 13.675], [0.496, 2.277, 18.791], [4.138, 7.564, 18.547]]}, "run_times": ["melt and quench of 2 cells with the learned potential PET-MAD, 64 runs (164 atoms): 2,328 to 7,603 s each on 4 vCPUs (AMD EPYC, Intel Xeon).", "r²SCAN relaxation, 128 runs (164 atoms): 131 to 1,027 s each on 16 vCPUs (AMD EPYC, Intel Xeon).", "HSE06 single point, 4 runs (164 atoms): 417 to 1,067 s each on 16 vCPUs (AMD EPYC, Intel Xeon)."]}